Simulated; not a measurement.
{"formula": "SrInNbO5", "space_group": "C2/c", "property": "relaxed structure and formation energy", "method": {"name": "r²SCAN", "program": "dft", "known_error": "On oxides and halides in our tests, it missed measured formation enthalpies by 0.07 eV per atom and volumes by 1% on average. Its competing phases and elements may have used one too. Put on one zero, their energies agreed within 0.13 meV per atom in nine of ten, but about one magnetic run in fifty ended in another state."}, "notes": ["The hull is built from a list of measured and predicted phases of these elements, in the same method. Most of those were relaxed by a learned potential and then loosely by DFT, which in a few left the potential's cell as it was.", "In our tests the cohesive energies of 22 transition metals missed by 0.4 eV per atom on average, and a compound carries its elements' errors in proportion.", "A label such as O1 counts that element's sites, in the structure's order.", "Our list of phases has no other structure of this formula, so none was compared.", "In a wide-gap oxide of Ti, V, Nb, Ta, Mo or W, the gap in r²SCAN is typically 0 to 15% below the measured edge of absorption, by our tests."], "values": {"formation_energy_eV_per_atom": -2.659, "energy_above_hull_meV_per_atom": 120, "cohesive_energy_eV_per_atom": 5.76, "band_gap_eV": 3.15, "gap_is_direct": false, "least_direct_gap_eV": 3.18, "density_g_per_cm3": 5.21, "volume_Å3_per_atom": 14.94, "magnetic_order": "none", "dimensions_of_bonding": 3, "is_polar": false, "nearest_neighbours_Å": {"Nb–O": 1.97, "In–O": 2.03, "Sr–O": 2.61}, "neighbours": {"Sr": "7 O at 2.61 to 2.65 Å", "In": "4 O at 2.03 Å [InO₄ tetrahedron, angles 97 to 115°]", "Nb": "6 O (2 at 1.97, 2 at 1.98 and 2 at 2.02 Å) [NbO₆ octahedron, angles 86 to 94°]", "O1": "2 Nb at 1.98 Å (151° apart) and 1 Sr at 2.61 Å", "O2": "1 Nb at 2.02 Å, 1 In at 2.03 Å (Nb–O–In 123°) and 2 Sr at 2.62 and 2.64 Å", "O3": "1 Nb at 1.97 Å, 1 In at 2.03 Å (Nb–O–In 139°) and 1 Sr at 2.65 Å"}, "shortest_distances_of_other_pairs_Å": {"Sr–In": 3.52, "In–Nb": 3.55, "Sr–Nb": 3.65, "Nb–Nb": 3.84}, "lowest_mixture_of_other_formulas": [{"formula": "Sr2Nb2O7", "space_group": "Cmc2_1", "share_of_atoms": 0.688, "formation_energy_eV_per_atom": -3.201, "structure_is_from": "the Materials Project"}, {"formula": "In2O3", "space_group": "Ia-3", "share_of_atoms": 0.312, "formation_energy_eV_per_atom": -1.851, "structure_is_from": "the Materials Project"}], "energy_above_that_mixture_meV_per_atom": 120}, "structure": {"cell": {"a": 7.104, "b": 9.598, "c": 7.69, "beta": 114.21}, "sites": [["Sr", "4e", 0, 0.3229, 0.25], ["In", "4e", 0, 0.6892, 0.25], ["Nb", "4a", 0, 0, 0], ["O", "4e", 0, 0.0514, 0.25], ["O", "8f", 0.0964, 0.1967, 0.5803], ["O", "8f", 0.2074, 0.4512, 0.9196]], "relaxed_in": "r²SCAN", "before_relaxation": {"source": "a guess, made by putting other elements into a known structure and scaling its cell", "space_group": "C2/c", "cell": {"a": 7.218, "b": 9.58, "c": 7.787, "beta": 114.54}, "sites": [["Sr", "4e", 0, 0.3286, 0.25], ["In", "4e", 0, 0.6861, 0.25], ["Nb", "4a", 0, 0, 0], ["O", "4e", 0, 0.0603, 0.25], ["O", "8f", 0.094, 0.2017, 0.5986], ["O", "8f", 0.2012, 0.4421, 0.9095]]}}, "notes_on_the_results": {"notes": ["DFT reaches this structure both by itself and after a learned potential has taken the relaxation's first steps. No distortion of lower symmetry was looked for, except any that an order of spins or orbitals brings, so the crystal may be unstable against one.", "Through its 7 O, Sr shares edges with 2 Sr, 1 In and 4 Nb, and corners with 4 In. Through its 4 O, In shares an edge with 1 Sr, and corners with 4 Sr and 4 Nb. Through its 6 O, Nb shares edges with 4 Sr, and corners with 4 In and 2 Nb (Nb–O–Nb 151°).", "The formation energy is relative to fcc Sr (ferromagnetic in r²SCAN, unlike the real metal; the moments lower that metal by about 8 meV per Sr atom), tetragonal In, bcc Nb and O₂ molecules.", "No moments survive from a start with parallel spins.", "The band gap is indirect, from a point near k = (0.29, 0, −0.15) to Γ. At their nearest, the two edges' k-points lie 0.25 Å⁻¹ apart. The least direct gap lies at Γ. Here k is in the reciprocal axes of the conventional cell."]}, "run_times": {"relaxation_and_ground_state": ["The learned potential PET-MAD, first guess at the structure, which DFT may not use (16 atoms): 21 s on 4 vCPUs (AMD EPYC).", "r²SCAN single point, 2 runs (16 atoms, 45 k-points, spin-polarised): 18 s each on 4 vCPUs (AMD EPYC).", "r²SCAN single point (16 atoms, 160 k-points): 10 s on 16 vCPUs (AMD EPYC).", "r²SCAN relaxation (16 atoms, 45 k-points, 5 steps): 10 s on 16 vCPUs (AMD EPYC).", "r²SCAN relaxation (16 atoms, 30 k-points, 5 steps): 18 s on 4 vCPUs (AMD EPYC).", "r²SCAN single point with band energies (16 atoms, 45 k-points, bands at 107 k-points): 11 s on 16 vCPUs (AMD EPYC).", "r²SCAN single point with band energies (16 atoms, 45 k-points, bands at 15 k-points): 12 s on 4 vCPUs (AMD EPYC).", "Together these used 14 vCPU-minutes."]}}